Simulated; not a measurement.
{"formula": "Ti3Ru4Si", "space_group": "R-3m", "property": "optical response and colour of a metal", "method": {"name": "r²SCAN", "program": "dft", "known_error": "In our tests on 21 metals, its reflectance near 633 nm missed the measured one by 4 percentage points in the median, but by 19 to 28 in copper, TiN and AuAl₂, and in an earlier test by 38 in VN."}, "notes": ["The spectrum is that of independent particles, without local fields or spin–orbit coupling. The free electrons' damping isn't calculated, but taken as 0.1 eV. The transitions between bands are smeared by 0.1 eV, and their lifetimes, which would smooth peaks and dips, are left out.", "A reflectance is a flat surface's at normal incidence, and the colour is that of its mirror reflection in daylight. They and ε are means over polarisations. The film is free-standing and has that mean ε, and the sunlight is AM1.5G. The sphere is far smaller than the wavelength, and a value for a range is a mean over photon energy."], "caution": "Some of these results are doubtful; see the notes after them.", "structure": {"cell": {"a": 4.272, "c": 21.048}, "sites": [["Ti", "3a", 0, 0, 0], ["Ti", "6c", 0, 0, 0.2471], ["Ru", "6c", 0, 0, 0.1252], ["Ru", "6c", 0, 0, 0.3757], ["Si", "3b", 0, 0, 0.5]], "relaxed_in": "r²SCAN", "starting_structure": "a calculated one from the Alexandria database"}, "values": {"unscreened_plasma_energy_of_free_electrons_eV": null, "polarisation_of_plasmon_and_onset": "none, as they are those of the mean ε", "lowest_plasmon_eV": null, "interband_onset_eV": null, "reflectance_percent": {"450 nm": 58, "550 nm": 59, "633 nm": 60, "650 nm": 60}, "permittivity_at_633_nm": {"ε1": 26, "ε2": 40}, "interband_ε2": {"0.5 eV": 0.62, "0.75 eV": 0.22, "1 eV": 4.8, "1.25 eV": 14, "1.5 eV": 25, "2 eV": 40, "3 eV": 33, "5 eV": 16}, "colour_CIELAB": {"L*": 81, "a*": 1, "b*": 1, "C*": 1}, "sunlight_absorbed_by_an_opaque_piece_percent": 42, "daylight_through_a_10_nm_film_percent": 10, "width_of_hyperbolic_range_eV": 0.0, "absorption_of_a_small_sphere_in_water_um2_per_um3": {"400 to 700 nm": 5.9, "700 to 1350 nm": 0.95}, "mean_interband_ε2_from_800_to_2500_nm": 8.4}, "ground_state": {"method": "r²SCAN", "program": "dft", "energy_above_hull_meV_per_atom": 13, "magnetic_order": "none"}, "notes_on_the_results": {"notes": ["In this method it is a semimetal, whose few free carriers depend on how the Fermi level is smeared. Their plasma energy comes out about 0.8 eV (0.8 across c and 0.7 along c), which is too rough to count as a value, and the plasmon gets none either.", "Up to 8 eV, the mean ε₂ of the transitions between bands has a local peak of 42 at 1.8 eV. It is already over 1 at 0.3 eV, the lowest energy that is looked at, so no onset is given. But it falls under 1 higher up. Counting only energies below 5 eV, it stays there longest from 0.31 eV, and that stretch ends at 0.89 eV.", "The absorption of a small sphere of it in water has no strong, clear peak between 0.5 and 5 eV, but rises to 32 μm² per μm³ by 5 eV. The sphere's plasmon needs ε₁ near −3.5 and a small ε₂.", "The remaining notes are on the crystal's structure and ground state.", "The ground state's bands, in r²SCAN, touch or overlap only slightly, and that functional can close a real gap."]}, "run_times": {"this_property": ["r²SCAN single point with independent-particle optics (8 atoms, 500 k-points, 70 empty bands): 68 min on 4 vCPUs (AMD EPYC)."]}}